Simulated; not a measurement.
{"formula": "SrCaCdBr6", "space_group": "P-31c", "property": "spin–orbit splittings at the band edges", "method": {"name": "r²SCAN with spin–orbit coupling", "program": "dft", "known_error": "In our tests on 11 semiconductors with no atom heavier than tellurium, r²SCAN's split-off energies were typically 5% under the measured ones (in Carrier and Wei, arXiv:cond-mat/0403409), while its gaps are usually too narrow, and its spin splittings have had only one test against measurement (Sakano et al., arXiv:1205.3005)."}, "notes": ["The bands, and so the gap, were made self-consistent with spin–orbit coupling, with no atom moved.", "The crystal has an inversion, which with time reversal keeps every level twofold, so no band's spins are split.", "The remaining notes are on the crystal's structure and ground state.", "The gap of a halide in r²SCAN+rVV10 is typically 25 to 35% too narrow, by our tests."], "caution": "Some of these results are doubtful; see the notes after them.", "structure": {"cell": {"a": 7.183, "c": 13.148}, "sites": [["Sr", "2b", 0, 0, 0], ["Ca", "2c", "1/3", "2/3", 0.25], ["Cd", "2d", "2/3", "1/3", 0.25], ["Br", "12i", 0.0108, 0.3589, 0.628]], "relaxed_in": "r²SCAN+rVV10", "starting_structure": "a calculated one from the Alexandria database"}, "values": {"r²SCAN_gap_without_the_coupling_eV": 4.08, "r²SCAN_gap_with_the_coupling_eV": 3.98, "valence_top_at": "Γ", "conduction_bottom_at": "Γ", "valence_spin_splitting_meV": 0, "valence_spin_splitting_coefficient_α_eV_Å": 0, "conduction_spin_splitting_meV": 0, "conduction_spin_splitting_coefficient_α_eV_Å": 0}, "ground_state": {"method": "r²SCAN+rVV10", "program": "dft", "energy_above_hull_meV_per_atom": 34, "magnetic_order": "none"}, "notes_on_the_results": {"notes": ["Without the coupling, the valence edge at Γ has three levels within 85 meV. With it, the second pair of levels there lies 67 meV lower than the first, and the third 166 meV lower. The closest fit to one threefold level has a split-off energy of 117 meV. That doesn't count as a value, since without the coupling another level lies only 62 meV beyond them, and may be among those pairs.", "Without the coupling, the conduction edge isn't a threefold level that lies clear of the other bands, so it gets no split-off energy."]}, "run_times": {"this_property": ["r²SCAN single point, 2 runs (18 atoms): 19 s (32 k-points) and 33 s (75 k-points) on 4 vCPUs (Intel Xeon).", "r²SCAN single point with band energies (18 atoms, 32 k-points, bands at 24 k-points): 12 s on 16 vCPUs (Intel Xeon).", "r²SCAN single point with band energies (18 atoms, 32 k-points, bands at 4 k-points): 34 s on 4 vCPUs (Intel Xeon).", "r²SCAN+SOC single point with band energies (18 atoms, 32 k-points, with a search for the band edges over many further k-points): 26 s on 16 vCPUs (Intel Xeon).", "Together these used 16 vCPU-minutes."]}}